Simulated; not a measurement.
{"material": "amorphous TiO₂", "defect": "interstitial Zn", "method": "These results are calculated by density functional theory, in the hybrid HSE06 unless a key names another functional. The film is modelled by 6 periodic cells, with no surface, which were chosen from 8 for a low energy and a wide gap. First the learned potential PET-MAD-S 1.6 quenched them from the melt at about 50 K/ps, with springs to keep hot anions from pairing. r²SCAN then aged each by keeping whichever of over 100 local disturbances lowered it, and r²SCAN+rVV10 relaxed it to zero stress. Plain r²SCAN then relaxed its atoms once more. Each site is a random hollow of a cell. The film only relaxes about the defect, and isn't melted or annealed with it, so an impurity that was there during growth may be bonded otherwise. The search can move the defect by a bond or more, and to another place at each charge. Our plane-wave PAW DFT code relaxed each charge at fixed volume and spin, first in r²SCAN (500 eV) from distorted starts and from the neighbouring charges' structures, and then in HSE06 (450 eV) from the best of those, at Γ. Spin–orbit coupling and zero-point motion are left out. Charged cells have Kumagai and Oba's correction, and vertical levels that of Gake et al., both in our own code, with the film's dielectric constants from perturbation theory in r²SCAN, at Γ in one to three of its cells.", "known_error": "In our tests, mostly on vacancies, H and main-group guests in oxides and nitrides, a site's thermodynamic level in HSE06 moved by 0.05 eV in VASP at the same structures (root mean square), by 0.2 in a cell four times as large, and by 0.2 with 60% more starts, which moved a mean of six sites by 0.1. Most hardly moved, and a few by 1 eV or more. Those starts moved HSE06's vertical levels by 0.4 eV, and formation energies in both HSE06 and r²SCAN by 0.2, apart from two sites in Si₃N₄. Where we compared them, HSE06's gaps of such cells lay from about 1.5 eV under measured ones (SiO₂ and AlN) to about 1 over (Nb₂O₅), so whether a level near an edge is in a real film's gap isn't settled.", "check_against_measurements": "In HSE06, eleven vertical levels in amorphous oxides were 0.9 eV from measured absorption, photoemission and detrapping energies (root mean square), which misses our bar of 0.6, though an absorption also has the attraction that these leave out. The error in a change was 1.2 eV, against 2.1 for predicting none. HSE06's thermodynamic levels in two silicate glasses failed against redox potentials in melts: under 80% of pairs were in order, and changes were worse than predicting none. A melt compensates each charge and these cells don't, and the errors follow the defect's charge, by about 1 eV for each unit.", "definitions": "A level is the Fermi level at which two relaxed charges are equal in energy, whatever barrier lies between them. A vertical level keeps the atoms of its first charge, and has no attraction between electron and hole. Each method's edges are its own highest filled and lowest empty levels of the same cell with nothing added. They can be tail states, and they and the film's own traps can lie on the miscoordinated atoms that a fast quench leaves. U is the level at which a charge gains an electron less that at which it loses one. It is given only at sites where every carrier is on or beside the defect, and the spin on the Zn changes in both steps with no bond between anions made or broken, so its mean needn't be the difference of the mean levels. A carrier counts as spread if under about half of it lies in a sphere of 15 atoms' volume. So small a cell can't hold a shallow, hydrogen-like state. A state with no unpaired electron is spin-restricted. Each method has its own state of each charge, which is the lowest that it found, except that one with a spread carrier has to be 0.7 eV lower to count, and one with a carrier trapped elsewhere 0.5 eV. Charges that weren't tried can be lower, as the film itself can trap further carriers. A bond is any contact within 0.45 Å of the covalent radii's sum that no third atom bridges at over 80°. Formation energies have the Fermi level at the method's own valence edge, and exchange atoms with hcp Zn. They leave out what the glass itself gained, where undoing the defect shows a gain. If the Zn held all the change, its formal valence would be the charge. An atom's spin or share is that in its Voronoi cell.", "charges_tried": ["+2", "+1", "0"], "site": "3 of 6", "place_angstrom": [2.17, 7.52, 5.0], "the_host_cells_atoms_by_number_of_bonds_in_r2scan": {"O": {"2": 15, "3": 51, "4": 6}, "Ti": {"5": 11, "6": 23, "7": 2}}, "structure_before_relaxing_made_from_the_r2scan_host": {"lattice_angstrom": [[10.487, 0.106, 0.014], [0.114, 10.981, 0.241], [0.017, 0.239, 10.713]], "positions_angstrom": {"O1": [6.76, 10.45, 10.22], "O2": [5.53, 4.83, 2.28], "O3": [4.77, 5.55, 10.15], "O4": [4.25, 8.07, 8.54], "O5": [6.57, 1.28, 1.33], "O6": [2.35, 3.66, 6.35], "O7": [2.44, 10.53, 4.53], "O8": [7.01, 5.62, 9.1], "O9": [0.89, 9.74, 0.11], "O10": [2.96, 9.18, 2.09], "O11": [5.14, 6.14, 7.32], "O12": [2.54, 11.28, 7.85], "O13": [1.26, 11.02, 2.43], "O14": [10.51, 5.24, 1.99], "O15": [5.25, 8.4, 5.93], "O16": [8.03, 5.24, 6.68], "O17": [10.33, 3.77, 10.89], "O18": [1.51, 1.32, -0.18], "O19": [10.34, 4.93, 7.31], "O20": [3.52, 6.74, 1.22], "O21": [10.3, 7.32, 6.8], "O22": [0.78, 2.41, 7.95], "O23": [7.03, 9.34, 4.1], "O24": [3.74, 6.77, 4.85], "O25": [6.07, 3.58, 7.82], "O26": [4.7, 3.18, 0.64], "O27": [0.74, 2.7, 3.22], "O28": [9.84, 6.08, 9.46], "O29": [2.83, 9.12, 6.83], "O30": [0.33, 7.08, 0.6], "O31": [8.21, 10.33, 1.95], "O32": [8.21, 3.77, 2.57], "O33": [4.35, 1.87, 6.59], "O34": [9.52, 1.55, 1.7], "O35": [2.28, 6.34, 6.64], "O36": [9.49, 0.78, 10.05], "O37": [1.32, 7.17, 3.48], "O38": [3.7, 0.89, 0.93], "O39": [1.83, 5.41, 9.43], "O40": [3.73, 10.24, 10.18], "O41": [3.15, 4.97, 3.31], "O42": [10.23, 10.97, 6.58], "O43": [1.46, 1.49, 5.5], "O44": [0.58, 9.13, 5.17], "O45": [6.75, 1.93, 5.93], "O46": [3.51, 2.12, 3.72], "O47": [2.32, 4.02, 0.86], "O48": [6.95, 8.31, 8.52], "O49": [8.75, 9.08, 10.48], "O50": [0.47, 4.95, 4.96], "O51": [6.54, 6.06, 4.81], "O52": [5.69, 9.83, 1.75], "O53": [7.14, 3.56, 0.11], "O54": [5.52, 7.39, 3.0], "O55": [8.14, 7.61, 2.1], "O56": [1.34, 7.93, 8.83], "O57": [5.59, 1.83, 9.49], "O58": [9.43, 2.62, 5.8], "O59": [5.1, 4.12, 5.14], "O60": [5.49, 11.17, 4.68], "O61": [5.88, 7.73, 0.26], "O62": [5.42, 10.62, 7.65], "O63": [3.34, 3.02, 9.01], "O64": [6.24, 2.22, 3.41], "O65": [7.73, 0.83, 7.91], "O66": [9.6, 9.26, 8.29], "O67": [8.37, 7.79, 5.57], "O68": [8.86, 3.25, 8.81], "O69": [8.22, 0.63, 4.18], "O70": [10.38, 9.05, 2.5], "O71": [9.11, 6.4, 3.88], "O72": [7.87, 10.01, 6.6], "Ti73": [10.1, 7.09, 2.41], "Ti74": [6.88, 0.27, 3.06], "Ti75": [0.61, 5.41, 10.81], "Ti76": [2.98, 2.71, 10.76], "Ti77": [8.49, 1.1, 5.98], "Ti78": [5.48, 0.38, 0.22], "Ti79": [4.95, 5.67, 3.89], "Ti80": [7.42, 7.51, 3.91], "Ti81": [9.43, 6.11, 5.74], "Ti82": [3.8, 7.49, 6.71], "Ti83": [4.58, 8.16, 1.65], "Ti84": [1.9, 1.37, 3.67], "Ti85": [1.07, 6.27, 8.04], "Ti86": [3.83, 9.94, 8.34], "Ti87": [7.85, 9.9, 8.75], "Ti88": [0.51, 3.39, 6.18], "Ti89": [2.47, 10.56, 0.81], "Ti90": [1.44, 9.22, 3.44], "Ti91": [6.04, 1.59, 7.64], "Ti92": [1.59, 10.61, 6.23], "Ti93": [5.01, 2.14, 4.78], "Ti94": [0.11, 8.61, 9.93], "Ti95": [6.15, 4.94, 6.49], "Ti96": [5.8, 7.1, 9.22], "Ti97": [2.7, 2.28, 7.46], "Ti98": [3.92, 4.97, 1.14], "Ti99": [9.79, -0.08, 1.13], "Ti100": [6.17, 9.84, 5.77], "Ti101": [9.58, 9.05, 6.4], "Ti102": [9.91, 3.35, 2.09], "Ti103": [5.78, 3.96, 9.72], "Ti104": [6.61, 3.27, 1.87], "Ti105": [2.11, 5.84, 4.5], "Ti106": [8.69, 4.97, 8.52], "Ti107": [7.34, 8.94, 0.95], "Ti108": [10.29, 2.3, 9.58], "Zn109": [2.17, 7.52, 5.0]}}, "gap_in_hse06_ev": 4.27, "gap_in_r2scan_ev": 3.01, "levels": [{"charges": "+2/+1", "above_valence_edge_in_hse06_ev": 3.42, "below_conduction_edge_in_hse06_ev": 0.85, "above_valence_edge_in_r2scan_ev": 2.63, "notes_on_hse06": ["Here a carrier lies mainly on the film's atoms beyond the defect's first neighbours at charge +1, in a trap that the film has anyway or that the defect made."]}, {"charges": "+1/0", "above_valence_edge_in_hse06_ev": 3.67, "below_conduction_edge_in_hse06_ev": 0.6, "above_valence_edge_in_r2scan_ev": 2.93, "notes_on_hse06": ["Here a carrier lies mainly on the film's atoms beyond the defect's first neighbours at charge +1 and 0, in a trap that the film has anyway or that the defect made."]}], "states_in_hse06": [{"charge": "+2", "unpaired_electrons": 0, "lowest_of_the_charges_tried_at_fermi_levels": "below 3.42 eV", "formation_energy_in_r2scan_ev": -3.77, "correction_included_in_hse06_ev": 0.49, "bonds_of_the_added_Zn": "O at 1.96, O at 2.03, O at 2.04, O at 2.05, O at 2.19 Å", "unpaired_electrons_tried_in_either_method": [0], "starts": {"HSE06": 1, "r²SCAN": 6}, "largest_force_ev_per_angstrom": 0.031, "relaxed_positions_of_atoms_that_moved_over_0.15_angstrom": {"O6": [2.4, 3.6, 6.14], "O10": [2.93, 9.2, 1.91], "O13": [1.31, 11.1, 2.29], "O18": [1.53, 1.33, -0.33], "O21": [10.41, 7.35, 6.66], "O24": [3.68, 6.52, 4.91], "O29": [2.77, 8.98, 6.7], "O35": [2.32, 6.25, 6.76], "O37": [1.33, 7.39, 3.47], "O38": [3.69, 0.87, 0.77], "O40": [3.58, 10.19, 9.99], "O41": [3.28, 4.78, 3.3], "O44": [0.46, 9.23, 5.16], "O50": [0.62, 4.94, 4.96], "Ti73": [10.26, 7.15, 2.48], "Ti82": [3.96, 7.35, 6.75], "Ti86": [3.77, 9.85, 8.21], "Ti89": [2.43, 10.58, 0.6], "Ti90": [1.49, 9.32, 3.2], "Ti105": [2.46, 5.0, 4.91], "Zn109": [1.56, 7.64, 5.48]}}, {"charge": "+1", "unpaired_electrons": 1, "carriers": "some trapped elsewhere in the film", "lowest_of_the_charges_tried_at_fermi_levels": "above 3.42 eV and below 3.67 eV", "formation_energy_in_r2scan_ev": -1.13, "correction_included_in_hse06_ev": 0.27, "bonds_of_the_added_Zn": "O at 1.96, O at 2.03, O at 2.04, O at 2.04, O at 2.19 Å", "atoms_with_most_spin": [{"atom": "Ti88", "spin": 0.64, "from_the_added_atom_angstrom": 4.5, "bonds": "O at 1.82, O at 1.99, O at 2.01, O at 2.05, O at 2.12, O at 2.23 Å"}, {"atom": "Ti97", "spin": 0.11, "from_the_added_atom_angstrom": 5.8, "bonds": "O at 1.82, O at 1.91, O at 1.91, O at 1.94, O at 1.97, O at 2.36 Å"}], "unpaired_electrons_tried_in_either_method": [1], "starts": {"HSE06": 2, "r²SCAN": 11}, "largest_force_ev_per_angstrom": 0.033, "relaxed_positions_of_atoms_that_moved_over_0.15_angstrom": {"O6": [2.46, 3.64, 6.12], "O10": [2.93, 9.21, 1.92], "O12": [2.5, 11.22, 7.71], "O13": [1.31, 11.1, 2.31], "O21": [10.42, 7.37, 6.67], "O24": [3.69, 6.5, 4.92], "O29": [2.77, 8.97, 6.69], "O35": [2.33, 6.26, 6.77], "O37": [1.34, 7.4, 3.46], "O38": [3.7, 0.86, 0.75], "O40": [3.56, 10.17, 10.0], "O41": [3.3, 4.79, 3.25], "O50": [0.62, 5.04, 4.95], "O63": [3.26, 2.95, 8.87], "Ti73": [10.26, 7.16, 2.48], "Ti82": [3.97, 7.33, 6.75], "Ti86": [3.75, 9.84, 8.21], "Ti89": [2.43, 10.59, 0.61], "Ti90": [1.48, 9.33, 3.21], "Ti97": [2.61, 2.19, 7.34], "Ti105": [2.45, 5.0, 4.89], "Zn109": [1.56, 7.62, 5.47]}}, {"charge": "0", "unpaired_electrons": 2, "carriers": "some trapped elsewhere in the film", "lowest_of_the_charges_tried_at_fermi_levels": "above 3.67 eV", "formation_energy_in_r2scan_ev": 1.8, "bonds_of_the_added_Zn": "O at 1.99, O at 2.04, O at 2.05, O at 2.06, O at 2.12 Å", "atoms_with_most_spin": [{"atom": "Ti88", "spin": 0.67, "from_the_added_atom_angstrom": 4.5, "bonds": "O at 1.83, O at 2.00, O at 2.01, O at 2.05, O at 2.12, O at 2.22 Å"}, {"atom": "Ti86", "spin": 0.46, "from_the_added_atom_angstrom": 4.0, "bonds": "O at 1.88, O at 1.93, O at 1.97, O at 1.98, O at 1.99 Å"}, {"atom": "Ti82", "spin": 0.36, "from_the_added_atom_angstrom": 2.7, "bonds": "O at 1.85, O at 1.90, O at 1.94, O at 2.00, O at 2.05, O at 2.10 Å"}], "other_minima": [{"uncorrected_energy_over_this_in_hse06_ev": 0.19, "unpaired_electrons": 0}], "unpaired_electrons_tried_in_either_method": [0, 2], "starts": {"HSE06": 2, "r²SCAN": 18}, "largest_force_ev_per_angstrom": 0.031, "relaxed_positions_of_atoms_that_moved_over_0.15_angstrom": {"O4": [4.25, 7.93, 8.61], "O6": [2.45, 3.64, 6.14], "O10": [2.93, 9.21, 1.93], "O11": [5.27, 6.06, 7.3], "O12": [2.49, 11.24, 7.7], "O21": [10.45, 7.39, 6.66], "O24": [3.69, 6.52, 4.92], "O29": [2.7, 9.0, 6.65], "O35": [2.34, 6.25, 6.79], "O37": [1.34, 7.41, 3.46], "O38": [3.7, 0.86, 0.77], "O40": [3.54, 10.17, 10.0], "O41": [3.3, 4.79, 3.27], "O44": [0.46, 9.24, 5.11], "O50": [0.65, 5.06, 4.96], "O63": [3.28, 2.94, 8.88], "Ti73": [10.27, 7.16, 2.49], "Ti82": [3.98, 7.41, 6.8], "Ti86": [3.77, 9.78, 8.12], "Ti89": [2.47, 10.55, 0.56], "Ti90": [1.47, 9.36, 3.22], "Ti97": [2.62, 2.18, 7.36], "Ti105": [2.48, 5.01, 4.93], "Zn109": [1.6, 7.64, 5.47]}}]}